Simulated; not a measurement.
{"formula": "BaZn6Al2", "space_group": "P4/mmm", "property": "Bader charges", "method": {"name": "r²SCAN, with Bader's analysis of the density", "program": "our DFT code", "known_error": "In our tests on over 100 crystals, our DFT code's and VASP's mean charges of an element differed by 0.01 e in the median, and by about 0.3 e at most, in perchlorates, where our DFT code's match a calculation with all the electrons."}, "notes": ["Sites are numbered by element in the order of the structure's list, and are given only where an element's atoms differ by 0.05 e or more.", "A Bader charge is not an oxidation state: in a salt it's usually smaller, and in an alloy it also counts how the atoms share the space.", "Our own script averages the atoms' charges, and gives any maximum of the density on a bond between two like atoms of a non-metal or metalloid to those atoms.", "Electrons between the atoms, as in an electride, count as an atom's unless the density has a maximum there."], "structure": {"cell": {"a": 4.508, "c": 8.32}, "sites": [["Ba", "1a", 0, 0, 0], ["Zn", "1b", 0, 0, 0.5], ["Zn", "1d", 0.5, 0.5, 0.5], ["Zn", "4i", 0, 0.5, 0.3233], ["Al", "2h", 0.5, 0.5, 0.1644]], "relaxed_in": "r²SCAN", "starting_structure": "a calculated one from the Alexandria database"}, "values": {"mean_charges_e": {"Ba": 1.13, "Zn": -0.33, "Al": 0.41}, "charges_of_unlike_sites_e": {"Zn1": -0.12, "Zn2": 0.02, "Zn3": -0.46}, "mean_basin_volumes_Å3": {"Ba": 26.1, "Zn": 18.0, "Al": 17.5}}, "ground_state": {"method": "r²SCAN", "program": "our DFT code", "energy_above_hull_meV_per_atom": 121, "magnetic_order": "none"}, "run_times": {"this_property": ["Our DFT code, r²SCAN single point with Bader charges (9 atoms, 512 k-points): 37 s on 4 vCPUs (Intel Xeon)."]}}